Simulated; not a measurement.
{"film": "amorphous AlN", "guest": "Os", "charge": "0", "method": "Plane-wave PAW DFT in our DFT code, at Γ, in fixed periodic cells with one added atom of the guest. Many starts were proposed by a learned potential, and r²SCAN found every structure here, with a cutoff of 330 eV, coarse grids and a held total spin. Energies are single points at those structures, with a free spin and the program's search for lower electronic states, in r²SCAN, r²SCAN+rVV10 and PBEsol at 570 eV, and in HSE06 and DD-PBE0 at 510 eV. (The cutoffs are smooth, and the program's warnings quote their upper ends, 10% higher.) Another method may prefer another site, spin or path than r²SCAN's. DD-PBE0 is PBE0 with 1/ε∞ of exact exchange, here 0.23. A full shell with a wide gap was tested for a magnetic state only in r²SCAN. There is no spin–orbit coupling, and no thermal or zero-point term. A cell's highest filled and lowest empty Kohn–Sham levels are given where they lie at the guest, shifted for its images, which can put them outside the gap.", "cells": "The film is modelled by 6 periodic cells, with no surface, which were chosen from 12 for a low energy and a wide gap. First the learned potential PET-MAD-S 1.6 quenched them from the melt at a median rate of about 100 K/ps, with springs to keep hot anions from pairing. r²SCAN, in an earlier build of our DFT code, then aged each by keeping whichever of over 100 local disturbances lowered it, and r²SCAN+rVV10 relaxed it to zero stress. This record uses 3 of them.", "check_against_measurements": "This film and charge haven't been checked. In the method's main check, which it missed, singly charged ions' barriers in SiO₂ and As₂Se₃ were about a quarter too low. Six looser comparisons were from 56% too low to 31% too high, and four disputed or doubtful measurements were missed by factors of 2 to 9.", "known_errors": "Cells' barriers scatter by a median 21% of their mean. A missed chain leaves a barrier too high, and a missed site too low. Searched twice as hard from another seed, 11 barriers under 2.8 eV moved by a mean of 7% (37% at worst). Higher ones are usually too high: 11 moved by a mean of 12% (39% at worst), mostly downwards. The RPA, at r²SCAN's structures, differed from 113 full shells' barriers by a mean of 4%, and VASP's r²SCAN from 14 barriers by 1%. In cells four times as large, 9 barriers at charge +1 moved by a mean of 1.4%, and 3 other saddles weren't found again. Real films have rarer and deeper traps, and other defects, than a few small cells do.", "film_alone": {"atoms_in_a_cell": {"Al": 54, "N": 54}, "density_g_per_cm3": 3.11, "r²SCAN_permittivity_at_Γ_as_a_median_of_three_cells": {"static": 9.71, "optical": 4.26}, "gap_at_Γ_eV": {"r²SCAN": 2.81, "r²SCAN+rVV10": 2.77, "PBEsol": 2.27, "HSE06": 3.54, "DD-PBE0": 4.12}}, "definitions": "A cell's barrier is the highest top on the lowest chain of hops found that takes the guest from its lowest site to a site at least 10 Å away, and counts from the lowest site. The search, in r²SCAN, pulled the guest from the low sites in many directions, ran elastic bands between some of them, converged the saddles that mattered, and relaxed to both sides of each. The other methods were run only at the first site and r²SCAN's one or two highest tops, so they can miss their own highest. It's that atom's own barrier, with no field and no other defect. The charge is the whole cell's, and the barrier has no correction for its images. The film's strain energy is that of its atoms as they stand, with the guest taken away, over the untouched film. Its lasting change compares the last site with the first, each emptied and relaxed. Two of the film's atoms count as bonded up to 0.33 Å over their covalent radii's sum, unless both are Si, Ge, B or P and they share two or more N, O or C neighbours. A bond is listed as broken or made only if their distance also changes by over 0.5 Å, and a metal's contacts with metals, Si or Ge aren't listed.", "this_charge's_mean_energy_over_the_stablest_at_mid-gap_eV": {"r²SCAN": 0.0, "HSE06": 0.0}, "mean_barrier_eV": {"r²SCAN": 4.66, "r²SCAN+rVV10": 4.63, "PBEsol": 4.28, "HSE06": 4.66, "DD-PBE0": 4.65}, "methods_spread_percent_of_r²SCAN's": 8, "methods_agree_on_the_cells'_order": true, "rates": {"about": "log₁₀ of the rate a second of such a move, from each method's mean barrier, with an assumed prefactor of 10¹³ a second, no field, and the film and the charge unchanged. An error of 0.2 eV is 1.5 powers of ten at 400 °C.", "100 °C": {"r²SCAN": -49.9, "r²SCAN+rVV10": -49.5, "PBEsol": -44.8, "HSE06": -49.9, "DD-PBE0": -49.8, "r²SCAN's_slowest_and_fastest_cells": [-53.8, -45.8]}, "400 °C": {"r²SCAN": -21.9, "r²SCAN+rVV10": -21.7, "PBEsol": -19.0, "HSE06": -21.9, "DD-PBE0": -21.8, "r²SCAN's_slowest_and_fastest_cells": [-24.0, -19.6]}}, "by_cell": {"cell 1": {"search": "8 paths that a learned potential proposed, 430 pulls and 21 bands met 185 sites and 40 converged saddles, in 18,213 force calls, of which the last 4,873 gained little or nothing.", "barrier_eV": {"r²SCAN": 4.35, "r²SCAN+rVV10": 4.32, "PBEsol": 3.85, "HSE06": 4.45, "DD-PBE0": 4.42}, "r²SCAN": {"lowest_site": {"film's_bonds_changed": {"broken": {"Al–N": 5}, "made": {"Al–N": 4}}, "neighbours_Å": "N 1.96, N 2.09, Al 2.30, N 2.40, Al 2.56", "guest's_Bader_charge_e": -0.6, "cell's_moment_μB": 2.0, "guest's_Hirshfeld_moment_μB": 1.37, "highest_filled_level": {"over_the_film's_valence_edge_eV": 0.53, "share_on_the_guest": 0.58}, "lowest_empty_level": {"over_the_film's_valence_edge_eV": 1.88, "share_on_the_guest": 0.54}, "film's_strain_energy_eV": 3.29, "atoms_within_3.6_Å_of_the_guest_xyz": "N 0.90 1.72 0.26; N -1.24 -1.65 0.32; Al -1.72 0.08 -1.53; N 1.25 -0.74 1.91; Al 1.74 -0.03 -1.87; Al 2.28 0.64 1.18; Al -0.07 -2.17 1.63; N 2.99 0.27 -0.52; Al -2.82 -0.79 0.89; Al 0.19 2.69 1.64; Al 0.80 2.76 -1.31; N -0.52 1.52 2.90; Al 0.16 -0.14 3.33; N -3.39 -0.09 -0.80; Al -1.51 -3.03 -0.90"}, "highest_top": {"distance_from_the_lowest_site_Å": 8.8, "film's_bonds_changed_since_then": {"broken": {"Al–N": 6}, "made": {"Al–N": 6}}, "neighbours_Å": "N 1.97, N 2.32, Al 2.35, Al 2.42, N 2.43, Al 2.59, Al 2.68, Al 2.82", "guest's_Bader_charge_e": -0.76, "cell's_moment_μB": 2.0, "guest's_Hirshfeld_moment_μB": 1.29, "highest_filled_level": {"over_the_film's_valence_edge_eV": 1.76, "share_on_the_guest": 0.48}, "lowest_empty_level": {"over_the_film's_valence_edge_eV": 2.7, "share_on_the_guest": 0.44}, "film's_strain_energy_eV": 2.99, "atoms_within_3.6_Å_of_the_guest_xyz": "N 1.53 0.48 -1.16; N -0.56 0.11 2.25; Al -0.30 1.84 1.43; Al 1.84 -1.45 -0.61; N 0.26 -2.42 -0.11; Al -0.27 -1.98 1.65; Al 0.21 0.37 -2.57; Al -1.03 -2.02 -1.45; N -2.48 -1.19 -0.51; Al -2.71 0.79 0.11; N -1.76 2.44 0.38; N -0.58 -1.26 -3.06; N 1.46 2.53 1.70; Al -1.32 2.93 -1.45; N -1.18 1.67 -2.94"}, "hops": [{"top_eV": 3.31, "neighbours_at_the_top_Å": "N 2.10, N 2.37, Al 2.40, Al 2.41, N 2.69, Al 2.77", "next_site_eV": 2.45, "neighbours_there_Å": "N 2.25, N 2.27, N 2.28, Al 2.35, Al 2.48, N 2.53, Al 2.56, Al 2.56, Al 3.04, Al 3.23", "guest_moves_Å": 2.6, "film's_largest_move_Å": 1.2, "lesser_sites_passed": 2}, {"top_eV": 4.09, "neighbours_at_the_top_Å": "N 2.26, N 2.37, Al 2.40, Al 2.61, Al 2.65, Al 2.70, N 2.72, Al 2.96", "next_site_eV": 3.0, "neighbours_there_Å": "N 2.07, N 2.10, N 2.19, Al 2.38, Al 2.48", "guest_moves_Å": 2.8, "film's_largest_move_Å": 1.4, "lesser_sites_passed": 3}, {"top_eV": 3.58, "top_is": "the highest point of a pull or a band, as no saddle converged", "neighbours_at_the_top_Å": "N 2.04, N 2.23, N 2.33, Al 2.40, Al 2.43, N 2.44, Al 2.46, N 2.70, Al 2.86", "next_site_eV": 2.75, "neighbours_there_Å": "N 2.04, N 2.16, Al 2.33, N 2.36, Al 2.48, Al 2.54, N 2.69", "guest_moves_Å": 1.5, "film's_largest_move_Å": 0.9}, {"top_eV": 3.6, "neighbours_at_the_top_Å": "N 2.01, Al 2.27, Al 2.33, N 2.37, N 2.48, N 2.58, Al 2.79", "next_site_eV": 2.02, "neighbours_there_Å": "N 1.99, N 2.25, Al 2.31, N 2.37, Al 2.39, Al 2.47, N 2.64, Al 2.64", "guest_moves_Å": 2.2, "film's_largest_move_Å": 1.2, "lesser_sites_passed": 3}, {"top_eV": 4.35, "neighbours_at_the_top_Å": "N 1.97, N 2.32, Al 2.35, Al 2.42, N 2.43, Al 2.59, Al 2.68, Al 2.82", "next_site_eV": 3.17, "neighbours_there_Å": "N 2.02, N 2.16, N 2.39, Al 2.42, Al 2.55, Al 2.56, Al 2.82", "guest_moves_Å": 4.0, "film's_largest_move_Å": 1.6, "lesser_sites_passed": 1}, {"top_eV": 3.82, "neighbours_at_the_top_Å": "N 1.91, N 2.14, Al 2.42, N 2.52, Al 2.66", "next_site_eV": 1.6, "neighbours_there_Å": "N 1.98, N 2.06, Al 2.38, Al 2.46, N 2.69, Al 2.69", "guest_moves_Å": 2.8, "film's_largest_move_Å": 1.6, "lesser_sites_passed": 2}], "film's_bonds_changed_at_the_end": {"broken": {"Al–N": 6}, "made": {"Al–N": 6}}, "lasting_change_in_the_film_eV": 0.12}}, "cell 2": {"search": "7 paths that a learned potential proposed, 168 pulls and 14 bands met 130 sites and 28 converged saddles, in 9,982 force calls, of which the last 5,195 gained little or nothing.", "barrier_eV": {"r²SCAN": 4.67, "r²SCAN+rVV10": 4.68, "PBEsol": 4.28, "HSE06": 4.55, "DD-PBE0": 4.56}, "r²SCAN": {"lowest_site": {"film's_bonds_changed": {"broken": {"Al–N": 4}, "made": {"Al–N": 2}}, "neighbours_Å": "N 1.95, N 2.06, Al 2.42, Al 2.44, Al 2.45, N 2.48", "guest's_Bader_charge_e": -0.73, "cell's_moment_μB": 2.0, "guest's_Hirshfeld_moment_μB": 1.28, "highest_filled_level": {"over_the_film's_valence_edge_eV": 0.76, "share_on_the_guest": 0.53}, "lowest_empty_level": {"over_the_film's_valence_edge_eV": 2.11, "share_on_the_guest": 0.5}, "film's_strain_energy_eV": 3.38, "atoms_within_3.6_Å_of_the_guest_xyz": "N 0.03 0.86 -1.75; N -0.66 -0.82 1.77; Al 2.33 0.63 0.01; Al 1.38 -1.92 -0.63; Al -1.91 0.94 -1.22; N -0.49 2.17 1.10; Al -0.70 0.98 2.50; Al 0.27 -0.72 -2.80; N 2.67 -1.11 0.49; Al -2.41 -1.33 1.03; N -3.01 0.25 0.22; Al 1.04 3.03 0.67; Al 1.32 2.16 -2.25; N 2.01 -1.52 -2.40; Al -0.02 -2.31 2.65; N 2.66 2.00 1.22; N 2.91 1.25 -1.71"}, "highest_top": {"distance_from_the_lowest_site_Å": 9.0, "film's_bonds_changed_since_then": {"broken": {"Al–N": 2}, "made": {"Al–N": 4}}, "neighbours_Å": "N 1.99, N 2.10, N 2.26, Al 2.29, Al 2.38, Al 3.16", "guest's_Bader_charge_e": -0.55, "cell's_moment_μB": 2.0, "guest's_Hirshfeld_moment_μB": 1.18, "highest_filled_level": {"over_the_film's_valence_edge_eV": 1.58, "share_on_the_guest": 0.46}, "lowest_empty_level": {"over_the_film's_valence_edge_eV": 2.63, "share_on_the_guest": 0.42}, "film's_strain_energy_eV": 5.04, "atoms_within_3.6_Å_of_the_guest_xyz": "N -0.46 -1.90 -0.36; N -0.95 1.76 0.65; N -1.04 0.79 -1.84; Al -0.32 0.43 2.22; Al -0.66 -1.05 -2.03; Al 0.54 2.67 -0.24; Al 0.92 -2.56 0.75; Al -2.36 1.45 -0.71; N 1.07 -1.01 -2.78; Al 2.06 0.65 -2.31; N 2.18 2.07 -1.00; N 1.36 0.73 2.96; N -1.81 -0.01 3.10; Al -1.48 -3.24 0.47"}, "hops": [{"top_eV": 3.66, "neighbours_at_the_top_Å": "N 1.97, N 2.03, Al 2.30, Al 2.38, Al 2.46, Al 2.96", "next_site_eV": 0.98, "neighbours_there_Å": "N 1.90, N 1.99, Al 2.33, Al 2.53, Al 2.63", "guest_moves_Å": 2.9, "film's_largest_move_Å": 1.9, "lesser_sites_passed": 3}, {"top_eV": 3.97, "top_is": "the highest point of a pull or a band, as no saddle converged", "neighbours_at_the_top_Å": "N 2.18, N 2.21, Al 2.40, Al 2.47, N 2.52, Al 2.66, N 2.70, Al 2.85", "next_site_eV": 1.85, "neighbours_there_Å": "N 2.00, N 2.35, Al 2.38, N 2.42, Al 2.56, N 2.62", "guest_moves_Å": 0.9, "film's_largest_move_Å": 1.7}, {"top_eV": 2.43, "top_is": "the highest point of a pull or a band, as no saddle converged", "neighbours_at_the_top_Å": "N 2.01, N 2.27, N 2.27, Al 2.42", "next_site_eV": 1.28, "neighbours_there_Å": "N 1.93, N 2.04, Al 2.43, Al 2.46, Al 2.78", "guest_moves_Å": 0.9, "film's_largest_move_Å": 0.7}, {"top_eV": 3.35, "neighbours_at_the_top_Å": "N 2.21, N 2.31, Al 2.34, N 2.48, N 2.56, Al 2.61, N 2.65, N 2.73, Al 2.74, Al 2.82", "next_site_eV": 2.87, "neighbours_there_Å": "N 1.99, N 2.33, N 2.34, Al 2.45, Al 2.47, Al 2.52, N 2.66", "guest_moves_Å": 2.9, "film's_largest_move_Å": 1.6, "lesser_sites_passed": 1}, {"top_eV": 3.41, "neighbours_at_the_top_Å": "N 2.02, N 2.23, Al 2.39, N 2.46, Al 2.53, Al 2.96", "next_site_eV": 1.33, "neighbours_there_Å": "N 1.95, N 2.22, Al 2.40, Al 2.46, Al 2.66", "guest_moves_Å": 1.4, "film's_largest_move_Å": 1.1, "lesser_sites_passed": 1}, {"top_eV": 4.67, "neighbours_at_the_top_Å": "N 1.99, N 2.10, N 2.26, Al 2.29, Al 2.38, Al 3.16", "next_site_eV": 1.77, "neighbours_there_Å": "N 2.25, N 2.31, N 2.34, Al 2.44, Al 2.46, Al 2.47, Al 2.52, Al 2.53, N 2.69, N 2.70", "guest_moves_Å": 3.6, "film's_largest_move_Å": 1.3, "lesser_sites_passed": 5}], "film's_bonds_changed_at_the_end": {"broken": {"Al–N": 1}, "made": {"Al–N": 2}}, "lasting_change_in_the_film_eV": 0.0}}, "cell 3": {"search": "13 paths that a learned potential proposed, 228 pulls and 21 bands met 167 sites and 42 converged saddles, in 12,472 force calls, of which the last 4,908 gained little or nothing.", "barrier_eV": {"r²SCAN": 4.94, "r²SCAN+rVV10": 4.9, "PBEsol": 4.72, "HSE06": 4.99, "DD-PBE0": 4.98}, "r²SCAN": {"lowest_site": {"film's_bonds_changed": {"broken": {"Al–N": 3}, "made": {"Al–N": 2}}, "neighbours_Å": "N 2.07, N 2.13, N 2.14, Al 2.32, Al 2.40, Al 2.93", "guest's_Bader_charge_e": -0.77, "cell's_moment_μB": 0, "highest_filled_level": {"over_the_film's_valence_edge_eV": 0.91, "share_on_the_guest": 0.5}, "lowest_empty_level": {"over_the_film's_valence_edge_eV": 2.19, "share_on_the_guest": 0.41}, "film's_strain_energy_eV": 3.55, "atoms_within_3.6_Å_of_the_guest_xyz": "N -0.74 1.85 0.57; N 0.10 1.17 -1.78; N 1.54 -1.44 -0.39; Al -1.51 -1.41 -1.05; Al 1.24 -0.36 -2.02; Al 0.33 -2.72 0.15; Al 0.24 2.74 -0.82; Al -1.96 -1.35 1.71; N -0.42 -2.53 1.84; Al -1.58 1.12 -2.52; Al 0.20 2.50 1.97; Al -2.48 1.60 1.23; Al 2.97 -1.17 0.74; N -2.44 -0.47 -2.30; N -2.99 -1.63 0.18"}, "highest_top": {"distance_from_the_lowest_site_Å": 4.9, "film's_bonds_changed_since_then": {"broken": {"Al–N": 2}, "made": {"Al–N": 4}}, "neighbours_Å": "N 2.03, N 2.17, N 2.28, N 2.32, Al 2.33, Al 2.36, Al 2.40, Al 2.57, N 2.72", "guest's_Bader_charge_e": -0.62, "cell's_moment_μB": 0, "highest_filled_level": {"over_the_film's_valence_edge_eV": 1.82, "share_on_the_guest": 0.48}, "film's_strain_energy_eV": 3.55, "atoms_within_3.6_Å_of_the_guest_xyz": "N 0.64 1.75 0.80; N 1.49 -0.87 1.31; N -0.15 -1.70 -1.52; N -2.04 0.61 -0.93; Al -1.82 -1.35 -0.54; Al -1.35 1.89 0.41; Al 1.74 -1.60 -0.43; Al 1.31 1.61 -1.51; Al 2.41 0.96 0.43; Al -0.07 -1.06 2.49; N -1.68 -1.51 1.51; N 2.56 -0.09 -1.28; Al -1.66 1.32 -2.60; N -0.11 2.55 -2.38; N -2.56 1.60 1.80; Al -0.27 -1.21 -3.32; Al -2.94 -0.22 2.01"}, "hops": [{"top_eV": 4.63, "neighbours_at_the_top_Å": "N 1.82, Al 2.25, N 2.38, Al 2.39, N 2.55", "next_site_eV": 1.5, "neighbours_there_Å": "N 1.98, N 2.07, N 2.17, Al 2.44, Al 2.45, Al 2.47", "guest_moves_Å": 2.6, "film's_largest_move_Å": 2.1, "lesser_sites_passed": 5}, {"top_eV": 4.88, "neighbours_at_the_top_Å": "N 1.89, N 1.91, Al 2.26, Al 2.42, Al 2.53, Al 3.05", "next_site_eV": 3.11, "neighbours_there_Å": "N 2.12, N 2.18, N 2.22, Al 2.38, Al 2.41, Al 2.42, N 2.47, Al 2.49, Al 2.50", "guest_moves_Å": 3.6, "film's_largest_move_Å": 0.9, "lesser_sites_passed": 2}, {"top_eV": 4.94, "top_is": "the highest point of a pull or a band, as no saddle converged", "neighbours_at_the_top_Å": "N 2.03, N 2.17, N 2.28, N 2.32, Al 2.33, Al 2.36, Al 2.40, Al 2.57, N 2.72", "next_site_eV": 1.91, "neighbours_there_Å": "N 1.89, N 2.17, N 2.36, Al 2.44, Al 2.46, Al 2.50, Al 2.62, N 2.71", "guest_moves_Å": 3.4, "film's_largest_move_Å": 1.3, "lesser_sites_passed": 6}, {"top_eV": 4.09, "neighbours_at_the_top_Å": "N 1.85, N 2.19, Al 2.44, Al 2.47, Al 2.56", "next_site_eV": 2.47, "neighbours_there_Å": "N 2.23, N 2.23, N 2.30, Al 2.34, N 2.40, Al 2.50, Al 2.51, Al 2.56", "guest_moves_Å": 1.9, "film's_largest_move_Å": 1.1}, {"top_eV": 3.76, "neighbours_at_the_top_Å": "N 2.16, N 2.25, Al 2.32, Al 2.34, N 2.36, Al 2.75", "next_site_eV": 2.24, "neighbours_there_Å": "N 2.21, N 2.21, N 2.25, N 2.26, Al 2.31, Al 2.34, Al 2.41, Al 2.75", "guest_moves_Å": 2.6, "film's_largest_move_Å": 1.7, "lesser_sites_passed": 2}, {"top_eV": 4.51, "neighbours_at_the_top_Å": "N 2.10, N 2.21, Al 2.28, N 2.44, Al 2.55, Al 2.56, Al 2.56, Al 2.57, Al 2.67, N 2.68", "next_site_eV": 3.04, "neighbours_there_Å": "N 2.03, N 2.21, N 2.27, N 2.36, Al 2.75", "guest_moves_Å": 2.5, "film's_largest_move_Å": 2.3, "lesser_sites_passed": 1}], "film's_bonds_changed_at_the_end": {"broken": {"Al–N": 7}, "made": {"Al–N": 5}}, "lasting_change_in_the_film_eV": -0.69}}}, "doubts": ["Some of these results are doubtful; see the notes after them."], "notes_on_the_results": {"doubts": ["The highest top in cell 3 is the highest point of a pull or a band, as no saddle converged, so it's rough, and more often too high than too low."]}, "run_times": ["further relaxations at one charge, in r²SCAN at the searches' cutoff, in our DFT code, 3 runs (109 atoms): 66 to 127 s each on one H100.", "a stretch of the search for hops, in r²SCAN at the searches' cutoff, in our DFT code, 7 runs (109 atoms): 492 to 1,284 s each on one H100.", "searches for saddles and their ends with a learned potential, and not DFT, 6 runs (109 atoms): 196 to 496 s each on one shared H100.", "saddles from proposed paths, in r²SCAN at the searches' cutoff, in our DFT code, 3 runs (109 atoms): 266 to 441 s each on one H100.", "bands that could complete a lower chain, in r²SCAN at the searches' cutoff, in our DFT code, 4 runs (109 atoms): 32 to 105 s each on one H100.", "single points in r²SCAN, with the search for lower states, in our DFT code, 12 runs (108 to 109 atoms): 39 to 1,091 s each on 8 vCPUs (AMD EPYC 9755).", "single points in r²SCAN, then r²SCAN+rVV10, then PBEsol, with the search for lower states, in our DFT code, 7 runs (109 atoms): 202 to 634 s each on 8 vCPUs (AMD EPYC 9755).", "single points in HSE06, then DD-PBE0, with the search for lower states, in our DFT code, 7 runs (109 atoms): 26 to 53 s each on one H100.", "relaxations of the film with the guest taken out, in r²SCAN at the searches' cutoff, in our DFT code, 3 runs (108 atoms): 209 to 257 s each on 4 vCPUs (AMD EPYC 9755)."]}